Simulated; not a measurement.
{"series": "Capture at the (+7/+6) level of As on an anion's site, in several hosts", "what_changes": "the host", "about": "These values are gathered from the members' own records, and the series may have further members that aren't given here. A pair of members is compared in the methods that have both. The methods disagree on it if two put it in opposite orders, each by more than any stated margin, and it's otherwise too close to tell if one is within that margin. Signs are counted likewise. A percentage is null where the mean size is within the margin. Agreement between methods doesn't show that they're right.", "quantities": [{"quantity": "the level above the valence band, in eV", "methods_and_checks": ["DFT, in supercells of 120 to 224 sites, with the screened hybrid HSE06, r²SCAN with 1/ε∞ of exact exchange (DD-r²SCAN), the middle-range hybrid HISS and plain r²SCAN. Each has its own band edges and its own curves, along the line between the two charges' minima. A small v is a vacancy. HSE06's levels passed their lab check, missing 55 measured ones, mostly in Si, Ge and GaN, by 0.13 eV on average (10% of the gap), while HISS's and r²SCAN's failed it. HSE06's differences within a host missed by 0.14 eV, nearly their own mean size, its only three in oxides were about 0.4 eV too shallow, and no gate oxide or silicon nitride was checked."], "members": [{"member": "As_O in monoclinic ZrO₂", "note": "It lies on site 2 of O's 2 kinds (3 Zr at a mean 2.09 Å in the crystal). +6 is never the stable charge. Its own record has further notes. In As_O(+7), As has left its site. In As_O(+6), As has left its site.", "HSE06": 2.45, "DD-r²SCAN": 2.75, "HISS": 3.08, "r²SCAN": 1.42}, {"member": "As_O in monoclinic HfO₂", "note": "It lies on site 2 of O's 2 kinds (3 Hf at a mean 2.08 Å in the crystal). +6 is never the stable charge. Its own record has further notes. In As_O(+7), As has left its site. In As_O(+6), As has left its site.", "HSE06": 2.14, "DD-r²SCAN": 2.57, "HISS": 2.79, "r²SCAN": 1.19}], "agreement": {"margin": 0.03, "all methods": {"on_each_member's_sign": {"agree": 2, "disagree": 0}, "on_each_pair's_order": {"agree": 1, "disagree": 0}}, "DD-r²SCAN against HSE06": {"on_each_member's_sign": {"agree": 2, "disagree": 0}, "on_each_pair's_order": {"agree": 1, "disagree": 0}, "mean_difference": 0.365, "mean_absolute_difference_as_percent_of_the_mean_size": 15.9, "mean_absolute_difference_in_changes_between_members_as_percent_of_their_mean_size": 41.9}, "HISS against HSE06": {"on_each_member's_sign": {"agree": 2, "disagree": 0}, "on_each_pair's_order": {"agree": 1, "disagree": 0}, "mean_difference": 0.64, "mean_absolute_difference_as_percent_of_the_mean_size": 27.9, "mean_absolute_difference_in_changes_between_members_as_percent_of_their_mean_size": 6.5}, "r²SCAN against HSE06": {"on_each_member's_sign": {"agree": 2, "disagree": 0}, "on_each_pair's_order": {"agree": 1, "disagree": 0}, "mean_difference": -0.99, "mean_absolute_difference_as_percent_of_the_mean_size": 43.1, "mean_absolute_difference_in_changes_between_members_as_percent_of_their_mean_size": 25.8}}}, {"quantity": "the mean of the two charges' relaxation energies, in eV", "methods_and_checks": ["DFT, in supercells of 120 to 224 sites, with the screened hybrid HSE06, r²SCAN with 1/ε∞ of exact exchange (DD-r²SCAN), the middle-range hybrid HISS and plain r²SCAN. Each has its own band edges and its own curves, along the line between the two charges' minima. A small v is a vacancy. These missed their lab check: 20 in HSE06, mostly in GaN, were too large by 0.17 eV on average (53% of their mean), as an offset and not a factor, though changes within a host were good to 28%."], "members": [{"member": "As_O in monoclinic ZrO₂", "note": "It lies on site 2 of O's 2 kinds (3 Zr at a mean 2.09 Å in the crystal). +6 is never the stable charge. Its own record has further notes. In As_O(+7), As has left its site. In As_O(+6), As has left its site.", "HSE06": 2.13, "DD-r²SCAN": 2.24, "HISS": 2.35, "r²SCAN": 1.95}, {"member": "As_O in monoclinic HfO₂", "note": "It lies on site 2 of O's 2 kinds (3 Hf at a mean 2.08 Å in the crystal). +6 is never the stable charge. Its own record has further notes. In As_O(+7), As has left its site. In As_O(+6), As has left its site.", "HSE06": 2.26, "DD-r²SCAN": 2.4, "HISS": 2.5, "r²SCAN": 2.08}], "agreement": {"margin": 0.03, "all methods": {"on_each_member's_sign": {"agree": 2, "disagree": 0}, "on_each_pair's_order": {"agree": 1, "disagree": 0}}, "DD-r²SCAN against HSE06": {"on_each_member's_sign": {"agree": 2, "disagree": 0}, "on_each_pair's_order": {"agree": 1, "disagree": 0}, "mean_difference": 0.125, "mean_absolute_difference_as_percent_of_the_mean_size": 5.7, "mean_absolute_difference_in_changes_between_members_as_percent_of_their_mean_size": 23.1}, "HISS against HSE06": {"on_each_member's_sign": {"agree": 2, "disagree": 0}, "on_each_pair's_order": {"agree": 1, "disagree": 0}, "mean_difference": 0.23, "mean_absolute_difference_as_percent_of_the_mean_size": 10.5, "mean_absolute_difference_in_changes_between_members_as_percent_of_their_mean_size": 15.4}, "r²SCAN against HSE06": {"on_each_member's_sign": {"agree": 2, "disagree": 0}, "on_each_pair's_order": {"agree": 1, "disagree": 0}, "mean_difference": -0.18, "mean_absolute_difference_as_percent_of_the_mean_size": 8.2, "mean_absolute_difference_in_changes_between_members_as_percent_of_their_mean_size": 0.0}}}, {"quantity": "the classical barrier to capturing an electron, in eV, where the level is in the gap and the curves give one under 2.5", "methods_and_checks": ["DFT, in supercells of 120 to 224 sites, with the screened hybrid HSE06, r²SCAN with 1/ε∞ of exact exchange (DD-r²SCAN), the middle-range hybrid HISS and plain r²SCAN. Each has its own band edges and its own curves, along the line between the two charges' minima. A small v is a vacancy. These missed their lab check: half of 16 in HSE06 were 0.12 to 2.3 eV where the measured activation energy is under 0.09, so a high one doesn't show that the real capture is slow."], "members": [{"member": "As_O in monoclinic ZrO₂", "note": "It lies on site 2 of O's 2 kinds (3 Zr at a mean 2.09 Å in the crystal). +6 is never the stable charge. Its own record has further notes. In As_O(+7), As has left its site. In As_O(+6), As has left its site. HSE06's and HISS's rest on an extended curve.", "HISS": 0.02}, {"member": "As_O in monoclinic HfO₂", "note": "It lies on site 2 of O's 2 kinds (3 Hf at a mean 2.08 Å in the crystal). +6 is never the stable charge. Its own record has further notes. In As_O(+7), As has left its site. In As_O(+6), As has left its site. HSE06's is 0.2 to 0.8, by where the extension begins. DD-r²SCAN's and HISS's rest on an extended curve. In HSE06 the range of the electron's barrier includes an extension from a point at which two orbitals seem to mix, which tends to be too high."}]}, {"quantity": "the classical barrier to capturing a hole, in eV, where the level is in the gap and the curves give one under 2.5", "methods_and_checks": ["DFT, in supercells of 120 to 224 sites, with the screened hybrid HSE06, r²SCAN with 1/ε∞ of exact exchange (DD-r²SCAN), the middle-range hybrid HISS and plain r²SCAN. Each has its own band edges and its own curves, along the line between the two charges' minima. A small v is a vacancy. These missed their lab check: half of 16 in HSE06 were 0.12 to 2.3 eV where the measured activation energy is under 0.09, so a high one doesn't show that the real capture is slow."], "members": [{"member": "As_O in monoclinic ZrO₂", "note": "It lies on site 2 of O's 2 kinds (3 Zr at a mean 2.09 Å in the crystal). +6 is never the stable charge. Its own record has further notes. In As_O(+7), As has left its site. In As_O(+6), As has left its site.", "HSE06": 0.01, "DD-r²SCAN": 0.05, "HISS": 0.07, "r²SCAN": 0.06}, {"member": "As_O in monoclinic HfO₂", "note": "It lies on site 2 of O's 2 kinds (3 Hf at a mean 2.08 Å in the crystal). +6 is never the stable charge. Its own record has further notes. In As_O(+7), As has left its site. In As_O(+6), As has left its site.", "HSE06": 0.0, "DD-r²SCAN": 0.01, "HISS": 0.01}]}]}